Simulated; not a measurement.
{"formula": "Cd2OSe", "space_group": "I-42d", "property": "point defect", "of": {"defect": "Se vacancy"}, "method": {"name": "r²SCAN supercell at one k-point, searched from several starting structures in PBEsol, corrected for its size, and set against HSE06's band edges", "program": "VASP 6.6.1, with our DFT code for the band edges and the permittivity, and pydefect 0.10.1 for the correction", "known_error": "Seven anion vacancies' levels were 0.6 eV from measured ones on average; formation energies were 0.5 eV off for Schottky and Frenkel pairs, nearly all in halides, and a like calculation of neutral oxygen vacancies was 0.8 eV off."}, "notes": ["The remaining notes are on the crystal's structure and ground state.", "The gap of an oxide of Zn, Cd, In or tetravalent Sn in r²SCAN is often half the real one."], "caution": "Some of these results are doubtful; see the notes after them.", "values": {"host_band_gap_eV": 0.84, "stable_charges": [2, 1, 0], "further_charges_may_be_stable": true, "transition_levels": [{"charges": "+2/+1", "above_valence_band_eV": 0.8, "below_conduction_band_eV": 0.03, "kind": "shallow donor"}, {"charges": "+1/0", "above_valence_band_eV": 0.83, "below_conduction_band_eV": 0.01, "kind": "shallow donor"}], "formation_energy_with_fermi_level_at_valence_band_top_eV": {"+2": -1.51, "+1": -0.71, "0": 0.12}, "formation_energy_with_fermi_level_in_mid_gap_eV": -0.68, "growth_for_these_energies": {"favours_the_defect": "most", "chemical_potentials_from_elements_at_0_K_eV": {"Se": -1.53}, "in_equilibrium_with": ["the phases into which the crystal would decompose, in its place", "elemental Cd", "solid CdSe from the Materials Project"]}, "opposite_growth": {"chemical_potentials_from_elements_at_0_K_eV": {"Se": -0.37}, "in_equilibrium_with": ["the phases into which the crystal would decompose, in its place", "solid CdO from the Materials Project", "solid CdSe from the Materials Project", "solid CdSeO₃ from the Materials Project"], "adds_to_formation_energy_eV": 1.16}}, "structure": {"cell": {"a": 5.609, "c": 10.962}, "sites": [["Cd", "8d", 0.1815, 0.25, 0.125], ["O", "4a", 0, 0, 0], ["Se", "4b", 0, 0, 0.5]], "relaxed_in": "r²SCAN", "starting_structure": "a calculated one from the Alexandria database"}, "ground_state": {"method": "r²SCAN", "program": "our DFT code", "energy_above_hull_meV_per_atom": 84, "magnetic_order": "none"}, "notes_on_the_results": {"notes": ["Charges from +2 to 0 were calculated, in a supercell of 48 atoms whose images lie 10.4 Å apart. There, at one mean-value k-point, away from Γ, VASP relaxed seven defect structures with PBEsol, and then, with r²SCAN, the best at each charge that the defect held. A relaxation stops, often at its first step in the second functional, once it is predicted to gain under 4 meV more in the first or 8 meV in the second, and that gain is counted. One that runs out of steps may have up to 50 meV left. The size correction (after Kumagai and Oba) uses a static permittivity of 12.2 to 12.7 by axis, from our DFT code's perturbation theory with r²SCAN. That functional gives this crystal a direct gap of only 0.29 eV, so the permittivity is a rough one, from a coarse k-mesh that avoids the points of high symmetry.", "Aligned by the mean electrostatic potential, HSE06's valence-band top lies 0.36 eV below r²SCAN's, and its conduction-band bottom 0.19 eV above r²SCAN's, whose gap is 0.28 eV with the supercell's settings. Unless it is said below, a deep level stays put while those edges move, so its depth changes by that edge's shift.", "The level (+2/+1) is shallow: no deeper state of its electron was found by a search that began in PBEsol, and a hydrogen-like model with a calculated band mass of 0.092 free-electron masses binds it by roughly 0.033 eV. The level (+1/0) is shallow: no deeper state of its electron was found by a search that began in PBEsol, and a hydrogen-like model with a calculated band mass of 0.092 free-electron masses binds it by under 0.01 eV.", "At a charge of +2, its 4 nearest Cd (at first 2.65 Å away) move about 0.4 Å outwards.", "These energies put the crystal 84 meV per atom above its competing phases of other formulas, so it is taken as level with them, which narrows the chemical potentials' range or fixes them.", "No run was made at a negative charge, since the search stops where PBEsol shows no level of the defect's own for more electrons, so such a state isn't ruled out.", "O₂ is taken as no richer than at 1000 K and 1 bar, and all else is at 0 K. With the Fermi level less than 0.76 eV above the valence-band top its energy is below zero, so it would form until it had pushed the Fermi level back. No growth is in equilibrium with so unstable a crystal. Its own atoms' chemical potentials are on average 0.08 eV higher than those that are used, and one element's may be many times that, which would shift the formation energies, but not the levels."]}, "run_times": {"this_property": ["Our DFT code, r²SCAN single point (8 atoms, 75 k-points): 8 s on 4 vCPUs (Intel Xeon Platinum 8375C).", "Our DFT code, HSE06 single point (8 atoms, 5×5×5 k-mesh): 34 s on 16 vCPUs (AMD EPYC).", "Our DFT code, HSE06 single point with band energies (8 atoms, 5×5×5 k-mesh, bands at 3 k-points): 47 s on 16 vCPUs (AMD EPYC).", "Our DFT code, r²SCAN single point with band energies (8 atoms, 5×5×5 k-mesh, bands at 4 k-points): 7 s on 4 vCPUs (AMD EPYC).", "Our DFT code, r²SCAN DFPT permittivity and Born charges with their ground state (8 atoms, 75 k-points): 7.1 min on 4 vCPUs (Intel Xeon 6975P-C).", "Our DFT code, r²SCAN DFPT Γ-point phonons with their ground state (8 atoms, 75 k-points): 57 min on 4 vCPUs (Intel Xeon Platinum 8375C).", "pydefect, finite-size charge corrections, 5 runs: 2 to 3 s each on 4 vCPUs, summing to 11 s.", "Its runs, timed or not, include those on the perfect crystal, and any on an element, but not those behind its hull of competing phases."]}}